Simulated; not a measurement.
{"formula": "CaAgGa2", "space_group": "Cmcm", "property": "electric field gradients and quadrupole couplings", "method": {"name": "r²SCAN", "program": "dft", "known_error": "In our tests on 74 crystals, 83 quadrupole couplings of various elements lay typically 10% from the measured ones, and within 25% four times in five, though small ones can be far off."}, "notes": ["The gradients are for atoms at rest. Vzz is the tensor's principal value of largest size. A coupling is the size of eQVzz/h, for the isotope's tabulated quadrupole moment Q (Stone, IAEA, INDC(NDS)-0833, 2021)."], "caution": "Some of these results are doubtful; see the notes after them.", "values": {"sites": {"Ca": {"Vzz_1e21_V_per_m2": 0.93, "asymmetry": 0.19, "isotope": "43Ca", "quadrupole_coupling_size_MHz": 0.917, "highest_NQR_line_MHz": 0.196}, "Ag": {"Vzz_1e21_V_per_m2": -3.96, "asymmetry": 0.66}, "Ga": {"Vzz_1e21_V_per_m2": -4.2, "asymmetry": 0.52, "Vzz_axis": "at 18° to its shortest bond (to Ga)", "isotope": "69Ga", "quadrupole_coupling_size_MHz": 17.4, "highest_NQR_line_MHz": 9.06}}}, "structure": {"cell": {"a": 4.576, "b": 10.323, "c": 6.765}, "sites": [["Ca", "4c", 0, 0.0937, 0.25], ["Ag", "4c", 0, 0.7974, 0.25], ["Ga", "8f", 0, 0.38, 0.0598]], "relaxed_in": "r²SCAN", "starting_structure": "a calculated one from the Open Quantum Materials Database"}, "ground_state": {"method": "r²SCAN", "program": "dft", "energy_above_hull_meV_per_atom": 32, "magnetic_order": "none"}, "notes_on_the_results": {"notes": ["By Löwdin's projections, Ga's p orbital along the axis of Vzz holds 0.83 electrons, and the two across it 0.81 each on average. These counts move charge from anions to cations, so they compare only between sites with like neighbours, and to about 0.03 electron. In our tests an imbalance of under 0.2 electron followed the gradient poorly.", "At Ca and Ag, a coarser mesh of k-points may change the gradient by up to a quarter, or by 0.04 × 10²¹ V/m² where it is small.", "The remaining notes are on the crystal's structure and ground state.", "Another structure of this formula, one built by analogy with a form of LiCaGa₂, in space group Pnma, lies 28 meV per atom below the crystal."]}, "run_times": {"this_property": ["r²SCAN single point with electric field gradients, 2 runs (8 atoms): 11 s (1,344 k-points) and 20 s (2,592 k-points) on 16 vCPUs (AMD EPYC).", "r²SCAN single point (8 atoms, 576 k-points): 37 s on 4 vCPUs (Intel Xeon).", "Together these used 11 vCPU-minutes."]}}